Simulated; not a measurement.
{"material": "amorphous Hf₆₀Zr₃₃Sr₇ oxide", "nominal_atomic_percent": {"Hf": 20.48, "O": 65.87, "Sr": 2.39, "Zr": 11.26}, "how_its_cells_were_made": "The learned potential PET-MAD-S 1.6 cooled 6 melts of about 98 atoms (starting temperature 4400 to 4500 K) at 97 to 300 K/ps, with its pressure corrected to DFT's, to 45% of their starting temperature, and then to 300 K in a few ps. VASP, in r²SCAN+rVV10 without spin, then relaxed each glass's atoms and volume at 0 K. Springs kept the hot anions from pairing. So fast a quench leaves more disorder than a real glass has, and the composition may really crystallise or unmix.", "cells": 6, "density": {"method": "The volume that VASP's r²SCAN+rVV10 gave after the learned potential's quench.", "known_error": "It was 4% from the measured density (root mean square) in 45 oxide glasses and dense films.", "g_per_cm3": 7.79}, "thermal_conductivity": {"method": "Calculated by the harmonic theory of Allen and Feldman, in r²SCAN+rVV10 without spin, by our plane-wave PAW DFT code. That relaxed each cell's atoms again at its volume, to 0.003 eV/Å, and found its force constants by perturbation theory, at 500 eV and Γ. They were interpolated to 4×4×4 wavevectors, with the long-ranged forces of the Born charges. A mode's diffusivity sums its couplings to the others by the heat flux, and we gave that sum's delta function a Gaussian's standard deviation of 1.1 to 1.2 meV, which is four spacings of the lower half of the modes. The modes have Bose–Einstein statistics, and the structure is frozen at every temperature. Anharmonicity, the long free paths of sound waves, any electrons' heat and a film's interfaces are left out.", "known_error": "It usually reads low, and it failed its check on films. For about 55 bulk oxide glasses at room temperature, it gave a median 0.8 of the measured value, and 0.65 to 1.1 for eight in ten. About a quarter of those were measured as diffusivities, which we multiplied by our own heat capacities. For 19 oxide and nitride films the median was 0.8 too, but that range was 0.5 to 1.6, and it predicted the changes between one laboratory's films no better than assuming none. In–Zn and In–Ga–Zn oxides read 0.45 to 0.75, and no oxide of Hf or Zr could be checked. Other temperatures are nearly unchecked, and the cold values can be much lower still, as Si₃N₄'s was at 100 K.", "numerical_tests": "In tests on three to fourteen oxide cells each, other k-points, a higher cutoff or HSE06 moved the value at 300 K by under 2%. Twice the atoms moved Al₂O₃'s by 2%, and SiO₂'s by −1 ± 8%. VASP's force constants, with our own sum, agreed within 3% in two cells.", "at_300_k_w_per_m_k": 0.846, "its_standard_error_over_the_cells": 0.02, "by_cell_at_300_k_w_per_m_k": {"1": 0.848, "2": 0.858, "3": 0.837, "4": 0.795, "5": 0.813, "6": 0.928}, "thermal_diffusivity_at_300_k_mm2_per_s": 0.339, "by_temperature_w_per_m_k": {"100 K": 0.409, "150 K": 0.574, "200 K": 0.696, "250 K": 0.784, "300 K": 0.846, "400 K": 0.923, "500 K": 0.966, "600 K": 0.991}}, "minimum_thermal_conductivity": {"method": "Cahill and Pohl's formula, for comparison, with the speeds of sound from Voigt's averages of VASP's r²SCAN+rVV10 elastic constants. For those a learned potential proposed how the ions follow a strain.", "known_error": "For about 75 oxides and nitrides, the value at 300 K was a median 1.0 times the measured one, and 0.7 to 1.6 for eight in ten. Such cells' Young's moduli average about a fifth under the measured ones, so the speeds are probably a tenth low.", "longitudinal_and_transverse_speeds_km_per_s": [4.94, 2.65], "at_300_k_w_per_m_k": 0.94, "at_high_temperature_w_per_m_k": 1.0}, "thermodynamics": {"method": "Our harmonic sums over the same r²SCAN+rVV10 modes of our DFT code, at constant volume.", "known_error": "They weren't checked against measurements. They leave out anharmonicity, expansion, the glass transition and the configurational entropy.", "heat_capacity_j_per_g_k": {"100 K": 0.134, "150 K": 0.201, "200 K": 0.254, "250 K": 0.293, "300 K": 0.321, "400 K": 0.356, "500 K": 0.376, "600 K": 0.388}, "vibrational_entropy_at_300_k_j_per_k_and_mole_of_atoms": 20.3, "zero_point_energy_mev_per_atom": 66.5}, "vibrations": {"method": "Our sums over the same harmonic r²SCAN+rVV10 modes and Allen–Feldman diffusivities of our DFT code, with the cells pooled. A participation ratio is 1 where all atoms share a mode's energy equally.", "known_error": "They weren't checked against measurements. In four cells of various glasses, VASP's wavenumbers agreed within about 5 cm⁻¹ (root mean square). So small a cell describes the lowest band poorly, and overstates a localised mode's participation ratio.", "columns": ["per cent of the modes", "their mean diffusivity in mm²/s", "per cent of the conductivity at 300 K", "their mean participation ratio at Γ", "per cent of the infrared intensity at Γ, by the Born charges of every cell"], "by_wavenumber_per_cm": {"0 to 50": [1.8, 0.8, 5.6, 0.15, 0.3], "50 to 100": [7.7, 0.465, 13.7, 0.22, 0.7], "100 to 150": [10.1, 0.382, 14.4, 0.26, 1.6], "150 to 200": [8.9, 0.353, 11.5, 0.33, 3.8], "200 to 250": [8.5, 0.297, 8.8, 0.38, 7.1], "250 to 300": [7.8, 0.282, 7.4, 0.36, 11.4], "300 to 350": [7.1, 0.292, 6.6, 0.37, 16.0], "350 to 400": [7.0, 0.321, 6.7, 0.35, 15.8], "400 to 450": [7.4, 0.33, 6.8, 0.35, 11.9], "450 to 500": [7.2, 0.31, 5.7, 0.33, 9.9], "500 to 550": [6.8, 0.282, 4.5, 0.32, 7.7], "550 to 600": [5.7, 0.264, 3.2, 0.27, 5.4], "600 to 650": [3.4, 0.237, 1.6, 0.27, 3.4], "650 to 700": [3.4, 0.271, 1.6, 0.28, 1.4], "700 to 750": [3.1, 0.26, 1.3, 0.22, 1.5], "750 to 800": [2.5, 0.17, 0.6, 0.15, 1.4], "800 to 850": [1.4, 0.076, 0.1, 0.07, 0.8], "850 to 900": [0.1, 0.037, 0.0, 0.03, 0.1]}}, "dielectric_response": {"method": "Perturbation theory in r²SCAN+rVV10 by our DFT code, on a shifted 2×2×2 mesh, with the ions' part from the harmonic modes at Γ. One soft mode can dominate that part in a cell, so these are medians over every cell.", "known_error": "These weren't themselves checked against measurements. In 356 oxide cells both constants were a median 2% above those of a method in VASP, whose static constant erred by about 25% against measured oxides. That one was 1.6 to 1.8 times too high for five of nine films with much La or Zr, and only 0.4 to 0.6 of the four highest measured constants, those of Nb₂O₅, SrTa₂O₆, LaLuO₃ and a bismuth borate.", "electronic_dielectric_constant": 4.38, "static_dielectric_constant": 21.6, "mean_born_charges_e": {"Hf": 4.95, "O": -2.52, "Sr": 2.68, "Zr": 5.13}}, "notes_on_the_results": {"remarks": ["1 of the 6 melts showed Bragg peaks at first, and ended amorphous only when cooled again, faster."]}, "run_times": ["r²SCAN+rVV10 relaxation, perturbation theory with a field and Allen–Feldman sums in our DFT code, 6 runs (97 to 99 atoms): 673 to 871 s each on 16 vCPUs (AMD EPYC)."]}